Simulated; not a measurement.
{"formula": "Cu4Zn3Al", "space_group": "I4/mmm", "property": "optical response and colour of a metal", "method": {"name": "r²SCAN", "program": "dft", "known_error": "In our tests on 21 metals, its reflectance near 633 nm missed the measured one by 4 percentage points in the median, but by 19 to 28 in copper, TiN and AuAl₂, and in an earlier test by 38 in VN."}, "notes": ["The spectrum is that of independent particles, without local fields or spin–orbit coupling. The free electrons' damping isn't calculated, but taken as 0.1 eV. The transitions between bands are smeared by 0.1 eV, and their lifetimes, which would smooth peaks and dips, are left out.", "A reflectance is a flat surface's at normal incidence, and the colour is that of its mirror reflection in daylight. They and ε are means over polarisations. The film is free-standing and has that mean ε, and the sunlight is AM1.5G. The sphere is far smaller than the wavelength, and a value for a range is a mean over photon energy. The dip is the lowest clear local minimum from 390 to 750 nm, and its place is only rough.", "r²SCAN puts the filled d bands of Cu too high, so any transitions from them begin too low, in a true metal by some tenths of an eV.", "The lowest plasmon is taken as the first energy at which ε₁ rises through zero with an ε₂ under 2, or under 5 if that zero is sharp. The strongest peak of energy loss can lie far higher. Over 8 eV ε₁ often grazes zero, so the plasmon can be many eV wide, and another zero could have counted. Its energy hasn't been tested against measurement."], "values": {"unscreened_plasma_energy_of_free_electrons_eV": 8.81, "least_unscreened_plasma_energy_over_polarisations_eV": 8.58, "polarisation_of_plasmon_and_onset": "none, as they are those of the mean ε", "lowest_plasmon_eV": 14.23, "interband_onset_eV": null, "reflectance_percent": {"450 nm": 55, "550 nm": 43, "633 nm": 67, "650 nm": 77}, "permittivity_at_633_nm": {"ε1": -4.8, "ε2": 3.4}, "dip_in_reflectance": {"wavelength_nm": 600, "reflectance_percent": 30}, "interband_ε2": {"0.5 eV": 27, "0.75 eV": 5.4, "1 eV": 2.3, "1.25 eV": 1.3, "1.5 eV": 0.98, "2 eV": 2.9, "3 eV": 16, "5 eV": 4.8}, "plasmonic_quality_−ε1/ε2_at_633_nm": 1.4, "colour_CIELAB": {"L*": 72, "a*": 6, "b*": -11, "C*": 13}, "sunlight_absorbed_by_an_opaque_piece_percent": 23, "daylight_through_a_10_nm_film_percent": 40, "width_of_hyperbolic_range_eV": 0.0, "absorption_of_a_small_sphere_in_water_um2_per_um3": {"400 to 700 nm": 20, "700 to 1350 nm": 1.1}, "mean_interband_ε2_from_800_to_2500_nm": 4.6}, "structure": {"cell": {"a": 4.141, "c": 11.703}, "sites": [["Cu", "8g", 0, 0.5, 0.1252], ["Zn", "2a", 0, 0, 0], ["Zn", "4e", 0, 0, 0.25], ["Al", "2b", 0, 0, 0.5]], "relaxed_in": "r²SCAN", "starting_structure": "a calculated one from the Alexandria database"}, "ground_state": {"method": "r²SCAN", "program": "dft", "energy_above_hull_meV_per_atom": 18, "magnetic_order": "none"}, "notes_on_the_results": {"notes": ["The free electrons' plasma energy is 8.81 eV (8.9 across c and 8.6 along c). The mean ε₁ first rises through zero at 2.07 eV, but with an ε₂ of 5.3 that is too damped to count as a plasmon. The lowest zero that is sharp, or has little loss, is the plasmon at 14.23 eV. By axis, the lowest plasmons are: none under 8 eV (a zero at 2.08 eV is too damped) across c and 2.05 eV along c.", "Up to 8 eV, the mean ε₂ of the transitions between bands has a local peak of 17 at 2.6 eV. It is already over 1 at 0.3 eV, the lowest energy that is looked at, so no onset is given. But it falls under 1 higher up. Counting only energies below 5 eV, it stays there longest from 1.47 eV, and that stretch ends at 1.67 eV. A clear window, in which it stays under 1 just above the plasmon, is looked for only where the plasmon lies under 5 eV.", "At 633 nm, by axis, ε is −4.7 + 4.2i across c and −5.0 + 1.6i along c. Depending on the polarisation, it reflects 61% across c and 80% along c, a contrast of 19 points.", "Between 0.5 and 5 eV, a small sphere of it in water absorbs with its most prominent peak at 1.98 eV, where its cross-section for each volume is 69 μm² per μm³ and ε is −3.9 + 1.8i. By 5 eV that cross-section has risen further, to 110. The sphere's plasmon needs ε₁ near −3.5 and a small ε₂."]}, "run_times": {"this_property": ["r²SCAN single point with independent-particle optics (8 atoms, 576 k-points, 92 bands, k·p interpolation between the k-points): 69 s on 4 vCPUs (AMD EPYC)."]}}